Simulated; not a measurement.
{"conductor": "WSi2 (C11b)", "space_group": "I4/mmm (139)", "shape": "a free-standing wire along [110]", "atoms_in_the_bare_cut's_repeat": "W36Si70", "nominal_diameter_nm_at_r²SCAN's_lattice": 2.0, "series": ["The wires of WSi2 (C11b) along [110]"], "about": "The ballistic conductance counts the channels that are open along the current, with the atoms at rest. It's the most that this perfect periodic structure could pass, with ideal contacts, and isn't a resistivity: a real line conducts far less once it's longer than a mean free path, and roughness can scatter its surface's states most.", "method": "Plane-wave PAW DFT in VASP, in r²SCAN, PBEsol and RPBE, at 450 eV, with the datasets Si and W_sv, about 11 Å of vacuum and no dipole correction. The structure is r²SCAN's, and in PBEsol and RPBE it's scaled evenly to that method's own bulk volume, without being relaxed again. The self-consistent run, which gives the work function, has a Gaussian smearing of 0.06 eV, and k-points that span 60 Å or more. In its fixed potential we took the bands and their slopes at 54 k-points in r²SCAN, on a mesh that is 3 times as fine near the Fermi level. Our own script then continued each level linearly across its cell of that mesh, found the chemical potential at 300 K, and averaged the number of open channels over the electrons' energies. The bulk's values are calculated likewise, along the same direction. The nominal diameter and cross-section are those of a cylinder that holds the conductor's atoms at the bulk's mean volume for an atom. The excess energy is at 0 K, over as much of the bulk crystal as its atoms make, with the rest as W metal. That is a lower bound, as the conductor may form a richer compound before it can stand beside that element. 1 fΩ m² is 10⁻¹⁵ Ω m², and one quantum is 77.5 µS.", "structure_found_by": "Of the round cuts of about this diameter through the crystal, we took the one that breaks the fewest bonds for its girth and keeps near the formula, by a count of bonds and not by DFT. It keeps r²SCAN's bulk lattice along its axis, in the shortest repeat. PBEsol relaxed all its atoms, both as cut and from a shaken start with no symmetry. The shaken one ended no lower, to within 24 meV, so r²SCAN then relaxed the other. Longer repeats and other packings weren't searched, so it needn't be the lowest form, and a real wire might reconstruct or break up. r²SCAN's relaxation has 0.1 eV of smearing, and k-points that span 40 Å or more. With those it also tried a start with parallel moments and one with mixed signs. No moment of 0.1 μB stayed that lowers the cell by 3 meV, so the final runs start with no spin.", "tests": "Our sums gave free electrons' exact conductance within 1% in one, two and three dimensions, but they can miscount at a node or a small gap, usually upwards, unless the mesh there is very fine. Several metals' bulk conductances are within about 1% of those that a second code, our DFT code, gave by another method, and CoSi's and CuAl2's within 3%. A finer mesh moved most tested bulks' by at most about 1%. In six wires, of Cu, Ru, Mo, NiAl, CoSi and NbAs, a cutoff of 600 eV, 5 Å more vacuum or denser k-points in the self-consistent run moved r²SCAN's conductance by at most 1.3%, its excess energy by 0.2% and its work function by 0.09 eV (2%). Two other settings matter more. ", "lab_check": "The conductance hasn't been checked against measurements. The work functions missed our check, on 24 clean faces of ten elements, in films of 1.5 nm or more, against Derry, Kern and Worth's recommended values (as arXiv:1902.07811 quotes them). On average r²SCAN's were 0.28 eV (5.9%) off, PBEsol's 0.20 eV (4.2%) and RPBE's 0.41 eV (8.7%), mostly too low, where our mark was 5%. Their changes between faces were 38 to 43% off, against a mark of 35%, though about 89% had the right sign.", "results": {"r²SCAN": {"ballistic_conductance_along": {"[110]": {"in_quanta_of_2e2_over_h": 8.65, "per_area_of_the_cross_section_per_fOhm_m2": 0.214, "the_bulk's_per_fOhm_m2": 0.131, "over_the_bulk's": 1.63, "quanta_with_the_chemical_potential_shifted_by_eV": {"-0.2": 7.22, "-0.1": 6.92, "+0.1": 11.2, "+0.2": 11.6}, "conductivity_over_the_bulk's_if_all_states_had_one_lifetime": 0.463}}, "density_of_states_at_the_chemical_potential_per_eV_and_atom_of_the_conductor": 0.409, "the_bulk's_density_of_states": 0.0638, "work_function_eV": 4.42, "excess_energy_eV_per_atom": 0.442, "excess_energy_per_nominal_surface_J_m2": 2.63}, "PBEsol": {"lengths_scaled_by": 0.9988, "ballistic_conductance_along": {"[110]": {"in_quanta_of_2e2_over_h": 9.3, "per_area_of_the_cross_section_per_fOhm_m2": 0.231, "the_bulk's_per_fOhm_m2": 0.138, "over_the_bulk's": 1.68, "quanta_with_the_chemical_potential_shifted_by_eV": {"-0.2": 8.21, "-0.1": 8.11, "+0.1": 12.0, "+0.2": 11.7}, "conductivity_over_the_bulk's_if_all_states_had_one_lifetime": 0.488}}, "density_of_states_at_the_chemical_potential_per_eV_and_atom_of_the_conductor": 0.482, "the_bulk's_density_of_states": 0.073, "work_function_eV": 4.47, "excess_energy_eV_per_atom": 0.469, "excess_energy_per_nominal_surface_J_m2": 2.8}, "RPBE": {"lengths_scaled_by": 1.0097, "ballistic_conductance_along": {"[110]": {"in_quanta_of_2e2_over_h": 9.06, "per_area_of_the_cross_section_per_fOhm_m2": 0.22, "the_bulk's_per_fOhm_m2": 0.133, "over_the_bulk's": 1.66, "quanta_with_the_chemical_potential_shifted_by_eV": {"-0.2": 7.88, "-0.1": 7.33, "+0.1": 11.4, "+0.2": 11.5}, "conductivity_over_the_bulk's_if_all_states_had_one_lifetime": 0.459}}, "density_of_states_at_the_chemical_potential_per_eV_and_atom_of_the_conductor": 0.47, "the_bulk's_density_of_states": 0.0739, "work_function_eV": 4.31, "excess_energy_eV_per_atom": 0.393, "excess_energy_per_nominal_surface_J_m2": 2.29}}, "agreement_on_the_conductance_per_area": {"[110]": {"range_across_methods_as_percent_of_their_mean": 8, "it_is": "above the bulk's in every method"}}, "inside_the_wire": {"about": "In r²SCAN. The shares of the conductance along [110] weigh each state by its projections on the atoms' spheres, which favour d orbitals.", "a_bond_joins_atoms_of_the_ideal_cut_within_A": 3.13, "percent_of_the_bulk's_bonds_lost": 13, "mean_change_in_a_bond's_length_percent": -0.5, "widest_distance_across_between_nuclei_A": 19.6, "percent_of_atoms_that_lost_a_bond": 43, "percent_of_the_conductance_on_those": 67}, "structure_in_r²SCAN": {"repeat_A": [[4.5451, 0.0, 0.0]], "currents'_directions": {"[110]": [1.0, 0.0, 0.0]}, "atoms_A": [["W", 0.0, 8.979, 13.473], ["W", 2.273, 6.721, 13.473], ["Si", 2.273, 8.981, 14.771], ["Si", 0.0, 6.719, 14.771], ["Si", 2.273, 8.98, 12.171], ["Si", 0.0, 6.72, 12.171], ["Si", 2.273, 6.729, 16.094], ["Si", 0.0, 8.971, 16.094], ["Si", 0.0, 8.982, 10.852], ["Si", 2.273, 6.718, 10.852], ["W", 2.273, 11.227, 13.472], ["W", 0.0, 4.473, 13.472], ["Si", 0.0, 11.238, 14.77], ["Si", 2.273, 4.462, 14.77], ["W", 2.273, 8.98, 17.387], ["W", 0.0, 6.72, 17.387], ["Si", 0.0, 11.239, 12.166], ["Si", 2.273, 4.461, 12.166], ["Si", 0.0, 4.464, 16.086], ["Si", 2.273, 11.236, 16.086], ["W", 2.273, 8.986, 9.567], ["W", 0.0, 6.714, 9.567], ["Si", 2.273, 11.254, 10.851], ["Si", 0.0, 4.446, 10.851], ["W", 2.273, 4.483, 17.38], ["W", 0.0, 11.217, 17.38], ["Si", 0.0, 8.967, 18.71], ["Si", 2.273, 6.733, 18.71], ["W", 0.0, 11.227, 9.558], ["W", 2.273, 4.473, 9.558], ["Si", 0.0, 8.974, 8.248], ["Si", 2.273, 6.726, 8.248], ["W", 2.273, 2.226, 13.475], ["W", 0.0, 13.474, 13.475], ["Si", 0.0, 2.195, 14.768], ["Si", 2.273, 13.505, 14.768], ["Si", 0.0, 2.197, 12.164], ["Si", 2.273, 13.503, 12.164], ["Si", 0.0, 4.435, 18.704], ["Si", 2.273, 11.265, 18.704], ["Si", 2.273, 2.177, 16.069], ["Si", 0.0, 13.523, 16.069], ["Si", 0.0, 6.693, 20.01], ["Si", 2.273, 9.007, 20.01], ["Si", 2.273, 2.182, 10.844], ["Si", 0.0, 13.518, 10.844], ["Si", 2.273, 11.288, 8.245], ["Si", 0.0, 4.412, 8.244], ["W", 0.0, 2.224, 17.362], ["W", 2.273, 13.476, 17.362], ["Si", 2.273, 8.995, 6.958], ["Si", 0.0, 6.705, 6.958], ["Si", 2.273, 4.476, 19.956], ["Si", 0.0, 11.224, 19.956], ["W", 0.0, 2.215, 9.578], ["W", 2.273, 13.485, 9.578], ["Si", 2.273, 2.217, 18.648], ["Si", 0.0, 13.483, 18.648], ["W", 0.0, 8.97, 21.275], ["W", 2.273, 6.73, 21.275], ["Si", 0.0, 11.251, 6.986], ["Si", 2.273, 4.449, 6.986], ["Si", 0.0, 13.649, 8.204], ["Si", 2.273, 2.051, 8.204], ["W", 2.273, 15.626, 13.478], ["W", 0.0, 0.074, 13.478], ["Si", 0.0, 15.796, 14.718], ["Si", 2.273, -0.096, 14.718], ["Si", 0.0, 15.777, 12.19], ["Si", 2.273, -0.077, 12.19], ["W", 0.0, 8.985, 5.697], ["W", 2.273, 6.715, 5.697], ["W", 0.0, 4.446, 21.246], ["W", 2.273, 11.254, 21.246], ["Si", 2.273, 15.809, 16.104], ["Si", 0.0, -0.109, 16.104], ["Si", 0.0, 2.099, 20.052], ["Si", 2.273, 13.6, 20.052], ["Si", 2.273, 15.763, 10.921], ["Si", 0.0, -0.063, 10.921], ["W", 0.0, 15.645, 17.378], ["W", 2.273, 0.055, 17.378], ["W", 2.273, 11.207, 5.675], ["W", 0.0, 4.493, 5.675], ["Si", 2.273, 9.022, 22.518], ["Si", 0.0, 6.678, 22.518], ["Si", 2.273, 13.496, 6.891], ["Si", 0.0, 2.204, 6.891], ["W", 0.0, 15.673, 9.568], ["W", 2.273, 0.027, 9.568], ["Si", 2.273, 15.748, 18.564], ["Si", 0.0, -0.048, 18.564], ["W", 2.273, 2.271, 21.144], ["W", 0.0, 13.429, 21.145], ["Si", 2.273, 4.368, 22.446], ["Si", 0.0, 11.331, 22.446], ["Si", 2.273, 8.959, 4.442], ["Si", 0.0, 6.741, 4.442], ["Si", 2.273, 16.125, 8.619], ["Si", 0.0, -0.425, 8.619], ["W", 0.0, 13.351, 5.766], ["W", 2.273, 2.349, 5.766], ["Si", 0.0, 11.336, 4.444], ["Si", 2.273, 4.364, 4.444], ["Si", 0.0, 15.586, 19.957], ["Si", 2.273, 0.114, 19.957]]}, "run_times": ["r²SCAN relaxation of a bulk crystal, in VASP, 4 runs (1 to 3 atoms): 13 to 133 s each on 16 vCPUs (AMD EPYC, Intel Xeon).", "r²SCAN bands of a bulk crystal, in VASP (3 atoms): 1,541 s on 32 vCPUs (Intel Xeon).", "PBEsol relaxation of a bulk crystal, in VASP, 4 runs (1 to 3 atoms): 5 to 63 s each on 16 vCPUs (AMD EPYC, Intel Xeon).", "PBEsol bands of a bulk crystal, in VASP (3 atoms): 377 s on 32 vCPUs (Intel Xeon).", "RPBE relaxation of a bulk crystal, in VASP, 4 runs (1 to 3 atoms): 11 to 100 s each on 16 vCPUs (AMD EPYC, Intel Xeon).", "RPBE bands of a bulk crystal, in VASP (3 atoms): 729 s on 32 vCPUs (AMD EPYC).", "PBEsol relaxation of a wire, in VASP, 2 runs (106 atoms): 11,917 to 12,187 s each on 32 vCPUs (AMD EPYC).", "r²SCAN relaxation of a wire, in VASP (106 atoms): 13,981 s on 32 vCPUs (AMD EPYC).", "r²SCAN single point of a wire, in VASP, 2 runs (106 atoms): 16,332 to 28,984 s each on 32 vCPUs (AMD EPYC, Intel Xeon).", "r²SCAN bands of a wire, in VASP (106 atoms): 28,407 s on 32 vCPUs (AMD EPYC).", "r²SCAN single point of a bulk crystal, in VASP, 2 runs (1 to 3 atoms): 15 to 229 s each on 16 vCPUs (AMD EPYC, Intel Xeon).", "PBEsol bands of a wire, in VASP (106 atoms): 26,120 s on 32 vCPUs (AMD EPYC).", "PBEsol single point of a bulk crystal, in VASP, 2 runs (1 to 3 atoms): 16 to 71 s each on 16 vCPUs (AMD EPYC, Intel Xeon).", "RPBE bands of a wire, in VASP (106 atoms): 29,483 s on 32 vCPUs (AMD EPYC).", "RPBE single point of a bulk crystal, in VASP, 2 runs (1 to 3 atoms): 11 to 90 s each on 16 vCPUs (Intel Xeon)."]}